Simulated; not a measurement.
{"formula": "Cu2InBSe4", "space_group": "I-4", "property": "piezoelectric response", "method": {"name": "r²SCAN, from the Berry phases and stresses of strained cells, the Born charges and the vibrations at Γ, at 0 K", "program": "dft", "known_error": "In our tests of r²SCAN on three crystals like wurtzite, d₃₃ was 2 to 20% from the measured one, and a soft crystal's coefficients, or those whose electrons' and atoms' parts largely cancel, can be much further off."}, "notes": ["The coefficients are the independent ones of one domain, in Voigt's notation, with x along a and y in the plane of a and b. e is for a held strain, and d for a free crystal.", "The remaining notes are on the crystal's structure and ground state.", "r²SCAN puts Cu's and Ag's filled d levels too high, so such a compound's gap is typically 0.6 to 1.1 eV too narrow, and can close."], "caution": "Some of these results are doubtful; see the notes after them.", "structure": {"cell": {"a": 5.515, "c": 10.827}, "sites": [["Cu", "2a", 0, 0, 0], ["Cu", "2c", 0, 0.5, 0.25], ["In", "2b", 0, 0, 0.5], ["B", "2d", 0, 0.5, 0.75], ["Se", "8g", 0.2059, 0.2615, 0.8579]], "relaxed_in": "r²SCAN", "starting_structure": "a calculated one from the Open Quantum Materials Database"}, "values": {"largest_longitudinal_e_C_per_m2": 0.15, "largest_longitudinal_d_pC_per_N": 1.8, "largest_shear_d_pC_per_N": 4.0, "size_of_hydrostatic_d_pC_per_N": 0.0, "largest_longitudinal_g_mV_m_per_N": 17.4, "largest_thickness_coupling_k2_percent": 0.2, "largest_shear_thickness_coupling_k2_percent": 0.6, "largest_clamped_film_e31f_C_per_m2": 0.18, "largest_harvesting_figure_GPa": 0.3, "e_C_per_m2": {"e14": -0.17, "e15": -0.04, "e31": -0.05, "e36": -0.03}, "d_pC_per_N": {"d14": -3.9, "d15": -0.9, "d31": -1.1, "d36": -0.8}, "elastic_constants_GPa": {"C11": 103, "C12": 56.7, "C13": 62.7, "C33": 107, "C44": 42.4, "C66": 40.6, "C16": -2.0}}, "ground_state": {"method": "r²SCAN", "program": "dft", "energy_above_hull_meV_per_atom": 51, "magnetic_order": "none"}, "notes_on_the_results": {"notes": ["The longitudinal e is largest in size along (x, y, z) = (0.66, 0.48, 0.58), at −0.15 C/m². Of that, +0.67 comes from the electrons with the atoms held, and −0.82 from the atoms' shifts.", "A plate's most nearly longitudinal thickness vibration has a coupling k² of up to 0.2%, with the plate's normal along (x, y, z) = (0.69, 0.47, 0.55). Along it, the static permittivity with the cell held is 11.8, and the stiffness against stretching is 129 GPa. A shear thickness vibration's k² is up to 0.6%, with the normal along (x, y, z) = (0.78, 0.63, 0.00). Its motion is along (x, y, z) = (0.00, 0.00, 1.00), with an e of 0.17 C/m² in size and a stiffness at zero field of 42.4 GPa. The static permittivity along that normal is 11.8.", "In a film that its substrate holds in the plane, the transverse coefficient e₃₁,f, which is the charge on its faces for a stretch in the plane, is up to 0.18 C/m² in size, with the film's normal along (x, y, z) = (0.74, 0.33, 0.58). With that normal, e₃₁,f is +0.18 C/m² for a stretch along (x, y, z) = (−0.24, −0.68, 0.69), against +0.05 for one across that. Of the +0.18, −0.55 comes from the electrons with the atoms held, and +0.73 from the atoms' shifts. The harvesting figure e₃₁,f²/ε is up to 0.3 GPa, with the normal along (x, y, z) = (0.74, 0.34, 0.58), where the film's relative permittivity is 11.8.", "In size, the largest longitudinal d is 1.8 pC/N, along (x, y, z) = (0.69, 0.44, 0.58). The largest voltage coefficient g of a plate with electrodes on its faces, which is d over the free crystal's permittivity, both along its normal, is 17.4 mV m/N, along (x, y, z) = (0.68, 0.44, 0.58). The largest shear coefficient of any cut is 4.0 pC/N in size, with the field along (x, y, z) = (0.11, 0.99, 0.00), and the shear in the plane normal to the field. The crystal isn't polar, so an equal pressure on all sides gives no polarisation.", "The electrons' and the atoms' parts largely cancel, so e and the figures that follow from it are rough."]}, "run_times": {"this_property": ["r²SCAN DFPT Γ-point phonons, permittivity and Born charges with their ground state (8 atoms, 128 k-points, 432-point k-mesh for the density and further k-points of its own for the field's response): 2.2 min on 16 vCPUs (AMD EPYC).", "r²SCAN single point with Berry-phase polarisation (8 atoms, 8×8×8 k-mesh): 82 s on 4 vCPUs (AMD EPYC).", "r²SCAN single point with Berry-phase polarisation, 4 runs (8 atoms, 8×8×8 k-mesh): 47 to 77 s each on 16 vCPUs (AMD EPYC), summing to 4.0 min.", "Together these used 1.7 vCPU-hours."]}}